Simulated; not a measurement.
{"formula": "Li2Sr8B20O36(B2O5)(OH)2", "space_group": "P-1", "property": "relaxed structure and formation energy", "method": {"name": "r²SCAN", "program": "dft", "known_error": "On oxides and halides in our tests, it missed measured formation enthalpies by 0.07 eV per atom and volumes by 1% on average. Its competing phases and elements may have used any of our builds. Put on one zero, their energies agreed within 0.13 meV per atom in nine of ten, but about one magnetic run in fifty ended in another state."}, "notes": ["The hull is built from a list of measured and predicted phases of these elements, in the same method. Most of those were relaxed by a learned potential and then loosely by DFT, which in a few left the potential's cell as it was.", "A label such as Sr1 counts that element's sites, in the structure's order.", "Our list of phases has no other structure of this formula, so none was compared.", "The gap in r²SCAN is typically 20 to 30% too narrow, by our tests."], "structure": {"cell": {"a": 6.483, "b": 8.463, "c": 14.874, "alpha": 101.26, "beta": 93.97, "gamma": 90.54}, "sites": [["Li", "2i", 0.3527, 0.6848, 0.974], ["Sr", "2i", 0.0405, 0.5989, 0.7681], ["Sr", "2i", 0.1195, 0.0727, 0.7202], ["Sr", "2i", 0.3556, 0.0251, 0.1186], ["Sr", "2i", 0.4874, 0.619, 0.3954], ["H", "2i", 0.431, 0.0114, 0.5604], ["B", "2i", 0.0394, 0.6806, 0.0775], ["B", "2i", 0.0601, 0.3193, 0.5614], ["B", "2i", 0.1207, 0.9327, 0.9253], ["B", "2i", 0.1585, 0.2355, 0.3965], ["B", "2i", 0.2081, 0.7073, 0.5639], ["B", "2i", 0.2358, 0.3441, 0.0412], ["B", "2i", 0.3237, 0.3528, 0.8792], ["B", "2i", 0.3605, 0.7328, 0.1966], ["B", "2i", 0.3686, 0.9916, 0.3268], ["B", "2i", 0.464, 0.4469, 0.19], ["B", "2i", 0.4724, 0.2752, 0.3198], ["O", "1a", 0, 0, 0], ["O", "2i", 0.0247, 0.3431, 0.0164], ["O", "2i", 0.0274, 0.9106, 0.8393], ["O", "2i", 0.0714, 0.7517, 0.6288], ["O", "2i", 0.0964, 0.3232, 0.8575], ["O", "2i", 0.1198, 0.3447, 0.6504], ["O", "2i", 0.1506, 0.6939, 0.4709], ["O", "2i", 0.1997, 0.3102, 0.495], ["O", "2i", 0.206, 0.0671, 0.3808], ["O", "2i", 0.2439, 0.7076, 0.0989], ["O", "2i", 0.2625, 0.3259, 0.3385], ["O", "2i", 0.2692, 0.866, 0.2539], ["O", "2i", 0.2976, 0.335, 0.1296], ["O", "2i", 0.3188, 0.896, 0.9474], ["O", "2i", 0.3489, 0.5863, 0.2318], ["O", "2i", 0.372, 0.5136, 0.865], ["O", "2i", 0.3727, 0.343, 0.9771], ["O", "2i", 0.4081, 0.6751, 0.5837], ["O", "2i", 0.4281, 0.2266, 0.8212], ["O", "2i", 0.4378, 0.6319, 0.7403], ["O", "2i", 0.4768, 0.0879, 0.6151], ["O", "2i", 0.489, 0.1049, 0.2866]], "relaxed_in": "r²SCAN", "before_relaxation": {"source": "a calculated one from the Materials Project", "space_group": "P-1", "cell": {"a": 6.543, "b": 8.57, "c": 15.032, "alpha": 100.84, "beta": 93.97, "gamma": 90.36}, "sites": [["Li", "2i", 0.3506, 0.6857, 0.9744], ["Sr", "2i", 0.041, 0.604, 0.7664], ["Sr", "2i", 0.1193, 0.0755, 0.7207], ["Sr", "2i", 0.3569, 0.0261, 0.119], ["Sr", "2i", 0.4861, 0.6132, 0.3942], ["H", "2i", 0.4403, 0.0357, 0.5573], ["B", "2i", 0.0379, 0.6821, 0.0794], ["B", "2i", 0.0612, 0.3215, 0.5616], ["B", "2i", 0.121, 0.9346, 0.9261], ["B", "2i", 0.1617, 0.2286, 0.3979], ["B", "2i", 0.2052, 0.7108, 0.5642], ["B", "2i", 0.2351, 0.3447, 0.0396], ["B", "2i", 0.3243, 0.3548, 0.8786], ["B", "2i", 0.3597, 0.7321, 0.1969], ["B", "2i", 0.3706, 0.9869, 0.3275], ["B", "2i", 0.462, 0.4457, 0.1893], ["B", "2i", 0.4731, 0.27, 0.3195], ["O", "1a", 0, 0, 0], ["O", "2i", 0.0248, 0.3402, 0.014], ["O", "2i", 0.0288, 0.9124, 0.8401], ["O", "2i", 0.0678, 0.7602, 0.6277], ["O", "2i", 0.098, 0.325, 0.8564], ["O", "2i", 0.1192, 0.3523, 0.6502], ["O", "2i", 0.1492, 0.6892, 0.471], ["O", "2i", 0.2025, 0.3032, 0.4957], ["O", "2i", 0.2105, 0.0613, 0.3826], ["O", "2i", 0.2414, 0.7105, 0.1007], ["O", "2i", 0.2638, 0.3192, 0.3395], ["O", "2i", 0.2699, 0.8651, 0.2541], ["O", "2i", 0.2949, 0.3375, 0.1283], ["O", "2i", 0.3195, 0.8996, 0.9487], ["O", "2i", 0.349, 0.585, 0.2318], ["O", "2i", 0.3714, 0.5152, 0.8642], ["O", "2i", 0.3728, 0.345, 0.9763], ["O", "2i", 0.404, 0.6784, 0.5857], ["O", "2i", 0.429, 0.2292, 0.8214], ["O", "2i", 0.4423, 0.6375, 0.7422], ["O", "2i", 0.4762, 0.0986, 0.617], ["O", "2i", 0.4917, 0.1004, 0.2876]]}}, "values": {"formation_energy_eV_per_atom": -2.789, "energy_above_hull_meV_per_atom": 0, "cohesive_energy_eV_per_atom": 6.43, "band_gap_eV": 4.92, "gap_is_direct": false, "least_direct_gap_eV": 4.93, "density_g_per_cm3": 3.42, "volume_Å3_per_atom": 10.37, "magnetic_order": "none", "dimensions_of_bonding": 3, "is_polar": false, "nearest_neighbours_Å": {"H–O": 0.96, "B–O": 1.33, "Li–O": 1.91, "Sr–O": 2.5}, "neighbours": {"Li": "5 O (4 at 1.91 to 2.01 and 1 at 2.47 Å) [1 more O at 2.82 Å]", "Sr1": "10 O at 2.58 to 3.20 Å [1 more O at 3.65 Å]", "Sr2": "9 O at 2.54 to 2.96 Å", "Sr3 and Sr4": "9 O at 2.50 to 2.83 Å [1 more O at 3.43 to 3.49 Å]", "H": "1 O at 0.96 Å, facing 1 O at 2.69 Å (O–H···O 141°)", "B1, B2, B3, B5 and B6": "3 O at 1.33 to 1.43 Å", "B4, B7, B8, B9, B10 and B11": "4 O at 1.43 to 1.57 Å", "O1": "2 B at 1.43 Å (180° apart) and 2 Sr at 2.78 Å", "O2": "2 B at 1.39 and 1.40 Å (118° apart), 1 Li at 2.47 Å and 1 Sr at 3.20 Å", "O3 and O6": "1 B at 1.33 to 1.35 Å and 3 Sr at 2.54 to 2.71 Å", "O4, O13 and O18": "2 B (1 at 1.35 to 1.37 and 1 at 1.52 to 1.56 Å) (122 to 125° apart) and 2 Sr at 2.63 to 2.83 Å", "O5, O11, O12, O19 and O20": "2 B at 1.36 to 1.49 Å (115 to 130° apart) and 2 Sr at 2.59 to 2.92 Å", "O7, O8 and O9": "2 B at 1.38 to 1.48 Å (121 to 126° apart) and 1 Sr at 2.50 to 2.63 Å", "O10": "2 B at 1.35 and 1.57 Å (127° apart), 1 Li at 2.01 Å and 1 Sr at 2.73 Å", "O14": "1 B at 1.36 Å, 1 Li at 1.91 Å and 2 Sr at 2.53 and 2.56 Å", "O15 and O22": "2 B at 1.44 to 1.47 Å (119° apart) and 2 Sr (1 at 2.50 to 2.55 and 1 at 2.96 Å)", "O16": "2 B at 1.45 and 1.46 Å (125° apart), 1 Li at 1.96 Å and 1 Sr at 2.69 Å", "O17": "2 B at 1.35 and 1.49 Å (126° apart) and 1 Li at 1.91 Å", "O21": "1 H at 0.96 Å, 1 B at 1.52 Å and 2 Sr at 2.53 and 2.90 Å"}, "shortest_distances_of_other_pairs_Å": {"Li–B": 2.64, "Sr–B": 2.91, "Li–Sr": 3.24, "Li–Li": 3.86}, "lowest_mixture_of_other_formulas": [{"formula": "Li2Sr4B12O23", "space_group": "P2_1/c", "share_of_atoms": 0.532, "formation_energy_eV_per_atom": -2.825, "structure_is_from": "the Materials Project"}, {"formula": "Sr2B5O9(OH)", "space_group": "P2_1/c", "share_of_atoms": 0.468, "formation_energy_eV_per_atom": -2.747, "structure_is_from": "the Materials Project"}], "energy_above_that_mixture_meV_per_atom": 0}, "measured": ["Measured at an unlisted temperature: a = 6.468 Å, b = 8.451 Å, c = 14.881 Å, α = 101.21°, β = 93.96° and γ = 90.67° (McMillen et al., Journal of Solid State Chemistry, 2011; COD 1563115). The relaxed volume is 0.3% larger. In the measured cell, the relaxed fractional coordinates put every atom but H within 0.07 Å of its measured place, and every H within 0.68 Å. A measured place of H is often rough, above all where it was found with X-rays, which hardly see H and put it too near the atom that it is bonded to.", "Measured: volume 10.34 Å³/atom (293 K, diffraction)."], "notes_on_the_results": {"notes": ["DFT reaches this structure both by itself and after a learned potential has taken the relaxation's first steps. No distortion of lower symmetry was looked for, except any that an order of spins or orbitals brings, so the crystal may be unstable against one.", "Through its 5 O, Li shares edges with 2 Sr and 1 B, and corners with 1 Sr and 7 B. Through its 9 to 10 O, each Sr shares a face with 0 to 1 B, edges with 0 to 1 Li, 4 to 5 Sr and 3 to 5 B, and corners with 0 to 1 Li, 0 to 1 Sr and 6 to 8 B. Through its 3 to 4 O, each B shares a face with 0 to 1 Sr, edges with 0 to 1 Li and 0 to 3 Sr, and corners with 0 to 2 Li, 1 to 5 Sr and 1 to 4 B (B–O–B 115 to 180°).", "The formation energy is relative to bcc Li, fcc Sr (ferromagnetic in r²SCAN, unlike the real metal; the moments lower that metal by about 8 meV per Sr atom), H₂ molecules, α-rhombohedral B and O₂ molecules.", "The relaxed crystal is itself among the listed phases, one from the Materials Project, and the Materials Project or the COD lists a sample in its space group.", "No moments survive from a start with parallel spins.", "The band gap is indirect, from a point near k = (0.25, −0.07, 0.1) to Γ. At their nearest, the two edges' k-points lie 0.25 Å⁻¹ apart. The least direct gap lies at Γ. Here k is in the reciprocal axes of the conventional cell."]}, "run_times": {"relaxation_and_ground_state": ["The learned potential PET-MAD, first guess at the structure, which DFT may not use (77 atoms): 37 s on 4 vCPUs (AMD EPYC).", "r²SCAN single point, 3 runs (77 atoms): from 24 s (12 k-points, spin-polarised) to 31 s (48 k-points) on 16 vCPUs (AMD EPYC), summing to 86 s.", "r²SCAN relaxation, 2 runs (77 atoms): 20 s (8 k-points, 7 steps) and 39 s (18 k-points, 9 steps) on 16 vCPUs (AMD EPYC).", "r²SCAN single point with band energies, 2 runs (77 atoms, 12 k-points): 24 s (bands at 22 k-points) and 41 s (bands at 62 k-points) on 16 vCPUs (AMD EPYC).", "Together these used 58 vCPU-minutes."]}}